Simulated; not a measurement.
{"formula": "Mn5Ga3", "space_group": "Cmmm", "property": "barrier to an atom's migration", "of": {"atom": "Mn", "mechanism": "interstitial", "path": "the easiest"}, "method": {"name": "r²SCAN in a supercell, on paths from nudged elastic bands in the learned potential PET-OMat", "program": "The DFT code, with UPET 0.3.1 and ASE 3.30 for the paths", "known_error": ""}, "notes": ["The barrier is the least energy, above the lowest form of one isolated interstitial, at which the hops that were found join into an endless path. The energy to make the interstitial, its binding to other defects, and zero-point motion are left out.", "The supercell has 64 atoms and repeats every 10.7 Å, with the crystal's lattice held. The interstitial is neutral, since the crystal is a metal.", "The potential's own figures and the hops' lengths come from structures that the learned potential PET-OMat relaxed and DFT didn't. The potential was trained on PBE.", "An element's sites are numbered in the order in which the structure lists them.", "The search follows a limited number of forms and hops, and can miss a lower path.", "Fixed settings of the search for hops, unless a run says otherwise: BFGS relaxes the defect's forms to 0.015 eV/Å or for 150 steps, whichever comes first. Each hop is first relaxed halfway along, in up to 5 of the roomiest ways past the atoms in between. Only hops that may bear on a barrier, and a few more, get a band, by one of those ways. Another way gets one only if its middle lies below that band's top, so a lower way can be missed. A band starts with 5 to 9 images between its ends, and has springs of 1 eV/Å² and the improved tangent. FIRE moves it to 0.3 eV/Å or for 25 steps, and then, with its top image climbing and looser limits for the others, to 0.04 eV/Å or for 80 steps. A band that passes a resting place is split there. A top image that hasn't settled is then moved on its own, by BFGS. A hop is given up if its ends relax to other places, if over 0.12 eV/Å is left on its top image, or if an atom jumps over 2.2 Å between images. In a larger cell BFGS relaxes each form and saddle to 0.01 eV/Å or for 110 steps, with a saddle kept from moving along its unstable mode, or along its band if none is found. It counts as lost there if its fastest atom's distance to one of its 4 nearest neighbours changes by over 0.3 Å. Any band still running 120 minutes into the search is stopped, and so is any relaxation at 180 minutes.", "Fixed settings of the denser bands in PET-OMat: up to 12 hops that still have no saddle, and may decide the easiest path or the barrier that was asked for, get such bands from two starts, and keep the lower. Those have 7 to 35 images between their ends, whatever number the run has set, and springs of 5 eV/Å². FIRE moves them whole for up to 250 steps, and only then do their top images climb, by BFGS. They are given up 220 minutes into the search, and in this potential the search's other two limits on time are 180 minutes longer than usual.", "Fixed settings of DFT's correction of a hop: it takes up to 10 quasi-Newton steps, which start from the potential's force constants and move no atom over 0.2 Å. They end once the next is predicted to change the energy by under 0.02 eV, or 0.06 after the last that is allowed, and that change is added. A saddle whose first forces reach 0.15 eV/Å (rms) is also tested by a step off it, if any step is left.", "The remaining notes are on the crystal's structure and ground state.", "A non-collinear magnetic order, of which none was calculated, may be lower.", "r²SCAN can give a metal moments that are too large, or that the real one lacks, and can choose the wrong order.", "r²SCAN's large moments on Mn made several metals' volumes over 5% too large in our tests."], "caution": "Some of these results are doubtful; see the notes after them.", "values": {"barrier_eV": 0.48, "path_crosses_the_crystal": "in the ab plane", "hops_calculated_in_DFT": [{"between": "form A and form B", "atoms_move_by_Å": [1.14, 1.02, 1.01], "saddle_above_the_lowest_form_eV": 0.48}, {"between": "form A and form C", "atoms_move_by_Å": [1.17, 1.03, 1.02], "saddle_above_the_lowest_form_eV": 1.49}], "energy_above_the_lowest_form_eV": {"form A": 0.0, "form C": 0.01, "form D": 0.18, "form B": 0.39}, "neighbours_of_the_atom_that_moves_farthest": {"at_the_limiting_saddle": "4 Mn at 2.04 to 2.31 Å and 3 Ga at 2.41 to 2.71 Å", "nearest_other_atom_there": "Mn at 2.60 Å"}, "by_the_learned_potential_alone": {"barrier_without_size_correction_eV": 0.39, "energies_along_the_limiting_hop_without_size_correction_eV": [0.0, 0.12, 0.31, 0.39, 0.37, 0.32, 0.3], "limiting_hop_bows_by_Å": 0.0}}, "structure": {"cell": {"a": 7.321, "b": 7.878, "c": 3.927}, "sites": [["Mn", "2a", 0, 0, 0], ["Mn", "4e", 0.25, 0.25, 0], ["Mn", "4h", 0.2567, 0, 0.5], ["Ga", "2b", 0.5, 0, 0], ["Ga", "4j", 0, 0.2375, 0.5]], "relaxed_in": "r²SCAN", "starting_structure": "a calculated one from the Alexandria database"}, "ground_state": {"method": "r²SCAN", "program": "dft", "energy_above_hull_meV_per_atom": 25, "magnetic_order": "antiferromagnetic"}, "notes_on_the_results": {"notes": ["As the potential relaxes it in this supercell, without DFT, the interstitial can rest in several forms. Form A is a pair of Mn atoms 2.03 Å apart, in place of one on a site of Mn1. Form B, which is 0.30 eV higher, is a pair of Mn atoms 2.04 Å apart, in place of one on a site of Mn2. Form C, which is 0.35 eV higher, is a pair of Mn atoms 2.03 Å apart, in place of one on a site of Mn3. Form D, which is 0.45 eV higher, is a pair of Mn atoms 1.99 Å apart, in place of one on a site of Mn1.", "The barrier isn't corrected for the strain between the defect and its periodic copies, which is often worth 0.1 eV. The potential's correction, from a cell of 320 atoms (15.8 Å), wasn't applied, since the potential misses r²SCAN's energy for a form or saddle here by over 0.2 eV. The potential's own barrier is about the same in both cells, at 0.39 and 0.42 eV.", "The supercell's net moment is 3.7 μB with the interstitial at rest, and 3.6 at the saddle, where the moving Mn has 2.4. Each was started from one pattern of spins, and other states of the spins or orbitals, which weren't searched, could shift the barrier. Hops that differ only in the spins of their two sites count as one, so another of them may be lower.", "On the potential's interstitial and saddle, r²SCAN found forces of 0.30 eV/Å (rms). Relaxing them in r²SCAN moved atoms by up to 0.20 Å. That took 2 steps for the interstitial and 6 steps for the saddle.", "Of 9 candidate hops, the potential has a finished band for 2. The search dropped 4 of the 9 beforehand, for lying over about 5 eV halfway or for sliding to another resting place. Those with no finished band include one from form A to form D, in which the interstitial only turns in place, 2 atoms moving by 1.42 and 1.42 Å, whose roughly relaxed middle lies at 0.90 eV.", "No barrier is given for all three directions, since one candidate hop's saddle wasn't reached or wasn't sought, and the learned potential's rough energy halfway along it, 1.17 eV in this supercell, leaves open that this hop gives a lower path, once 0.57 eV is allowed for that energy's error.", "For such a defect a potential can be much farther from DFT than for a simple ion in a salt. To the potential this lattice is stretched, with a mean tension of 6.7 GPa, which can shift its own values. PET-OMat takes no spins as input, and learned mostly from parallel ones.", "In the supercell the potential has 0.39 eV for the saddle that limits its own easiest path, and on the same structures, with no atom moved, a second potential, MACE-MPA-0, has 0.10 eV.", "The remaining notes are on the crystal's structure and ground state.", "In its magnetic order, a distortion shifts atoms by up to 0.09 Å, which is averaged out in the structure that is given."]}, "run_times": {"this_property": ["The learned potential PET-OMat, relaxations and nudged elastic bands for an interstitial's hops, then single points of the smaller cell in MACE-MPA-0 (65 atoms, at least 2 paths, minima and saddles relaxed again with 321 atoms): 2.8 min on 16 vCPUs (AMD EPYC).", "The learned potential PET-OMat, finite-difference Hessian to precondition DFT's steps, 6 runs (65 atoms): 27 to 47 s each on 4 vCPUs (AMD EPYC), summing to 4.2 min.", "r²SCAN single point, 28 runs (65 atoms, 4×4×4 k-mesh, spin-polarised): 2.1 to 8.0 min each on 16 vCPUs, summing to 1.9 h.", "Together these used 32 vCPU-hours."]}}